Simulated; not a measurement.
{"formula": "LiRhGeO4", "space_group": "Imma", "property": "refractive index and optical absorption", "method": {"name": "r²SCAN by independent particles, moved to HSE06's gap, without excitons, local fields, phonons or spin–orbit coupling", "program": "dft", "known_error": "In our tests on 54 crystals with direct gaps over 1.2 eV, it missed the refractive index measured below the gap by 3% on average, while Abbe numbers were about a quarter too high, and absorption near the edge was often only half the measured."}, "notes": ["If this gap lies between the filled and the empty d levels of Rh, excitations within that shell can absorb light far below it.", "The onsets share the error of HSE06's gap. In our tests on 13 compounds of Ru, Rh or Os without moments, to which it gave under 2.3 eV, HSE06's gap was always wider than the measured one, by 0.35 eV on average.", "Coordinates of k are in the reciprocal axes of the conventional cell.", "The remaining notes are on the crystal's structure and ground state.", "In our tests on compounds of Rh, Ir, Pd, Pt or Au with oxygen or a halogen, the gap in r²SCAN was typically 30 to 50% narrower than HSE06's, which may itself be too wide."], "structure": {"cell": {"a": 5.756, "b": 6.047, "c": 8.353}, "sites": [["Li", "4e", 0, 0.25, 0.6229], ["Rh", "4a", 0, 0, 0], ["Ge", "4c", 0.25, 0.25, 0.25], ["O", "8h", 0, 0.0354, 0.2441], ["O", "8i", 0.2343, 0.25, 0.0254]], "relaxed_in": "r²SCAN", "starting_structure": "a calculated one from the Materials Project"}, "values": {"refractive_index_at_long_wavelengths": 2.07, "electronic_permittivity": 4.28, "refractive_index_at_589_nm": 2.12, "refractive_index_at_589_nm_by_polarisation": {"along a": 2.06, "along b": 2.2, "along c": 2.1}, "birefringence_at_long_wavelengths": 0.113, "birefringence_at_589_nm": 0.134, "abbe_number": 28, "onset_of_direct_absorption_at_1_per_μm_eV": 4.08, "onset_above_band_gap_eV": 0.4, "onset_of_direct_absorption_at_10_per_μm_eV": 4.29, "direct_absorption_at_589_nm_per_μm": 0, "efficiency_of_an_ideal_solar_cell_0.5_μm_thick_by_direct_absorption_percent": 0.0}, "ground_state": {"method": "r²SCAN", "program": "dft", "energy_above_hull_meV_per_atom": 0, "magnetic_order": "none"}, "notes_on_the_results": {"notes": ["Every transition is moved up by 1.68 eV, which makes the least direct gap 3.81 eV, as in HSE06. The band gap in HSE06 is 3.68 eV, and without phonons nothing is absorbed between the two.", "The transition across r²SCAN's least direct gap, at the zone-boundary point k = (0, 0, 1), is forbidden or nearly so: its Kane energy 2|p|²/m is under 0.01 eV. The first transition at that point whose mean Kane energy is 1 eV or more lies 2.35 eV higher.", "The polarisations' onsets lie close together: their spread, from where one reaches 1 per μm to where all do, is 0.03 eV.", "Up to 11 eV, the mean ε₂, smoothed by 0.1 eV, has peaks of 1.8 at 4.5 eV and 9.9 at 7.5 eV."]}, "run_times": {"this_property": ["HSE06 single point with band energies (14 atoms, 4×4×4 k-mesh, bands at 3 k-points): 19 s on 16 vCPUs (AMD EPYC).", "r²SCAN single point with independent-particle optics (14 atoms, 5×5×5 k-mesh, 104 bands, k·p interpolation between the k-points): 77 s on 4 vCPUs (AMD EPYC).", "r²SCAN single point with independent-particle optics (14 atoms, 5×5×5 k-mesh, 1 k-point for the optics, 30 empty bands): 14 s on 4 vCPUs (AMD EPYC).", "Together these used 11 vCPU-minutes."]}}